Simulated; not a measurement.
{"formula": "HfTiSbAs", "space_group": "P6_3mc", "property": "Bader charges", "method": {"name": "r²SCAN, with Bader's analysis of the density", "program": "our DFT code", "known_error": "In our tests on over 100 crystals, our DFT code's and VASP's mean charges of an element differed by 0.01 e in the median, and by about 0.3 e at most, in perchlorates, where our DFT code's match a calculation with all the electrons."}, "notes": ["A Bader charge is not an oxidation state: in a salt it's usually smaller, and in an alloy it also counts how the atoms share the space.", "Our own script averages the atoms' charges, and gives any maximum of the density on a bond between two like atoms of a non-metal or metalloid to those atoms.", "Electrons between the atoms, as in an electride, count as an atom's unless the density has a maximum there.", "The values leave out spin–orbit coupling."], "structure": {"cell": {"a": 3.829, "c": 12.86}, "sites": [["Hf", "2b", "1/3", "2/3", 0], ["Ti", "2b", "1/3", "2/3", 0.2859], ["Sb", "2b", "1/3", "2/3", 0.6485], ["As", "2a", 0, 0, 0.3859]], "relaxed_in": "r²SCAN", "starting_structure": "a calculated one from the Open Quantum Materials Database"}, "values": {"mean_charges_e": {"Hf": 1.6, "Ti": 1.37, "Sb": -1.24, "As": -1.73}, "mean_basin_volumes_Å3": {"Hf": 14.8, "Ti": 11.1, "Sb": 30.6, "As": 25.1}}, "ground_state": {"method": "r²SCAN", "program": "our DFT code", "energy_above_hull_meV_per_atom": 0, "magnetic_order": "none"}, "run_times": {"this_property": ["Our DFT code, r²SCAN single point with Bader charges (8 atoms, 676 k-points): 36 s on 4 vCPUs (AMD EPYC)."]}}